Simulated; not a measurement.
{"material": "amorphous Sb₂₀Ge₆Te₆₃Se₁₁", "family": "selector and phase-change alloys", "design": {"base": "Te", "second": "Sb", "second_percent": 20, "third": "Ge", "third_percent": 6, "fourth": "Se", "fourth_percent": 11}, "nominal_atomic_percent": {"Ge": 6.0, "Sb": 20.0, "Se": 11.0, "Te": 63.0}, "method": "One cell of this glass, which learned potentials quenched from the melt and DFT then relaxed. One cell's values scatter about the glass's. The melts were cooled under a load, which was chosen to bring six trial glasses near their measured densities. So fast a quench leaves more disorder than a real glass has, and the composition may really crystallise or unmix. The cells were relaxed in r²SCAN+rVV10 at one k-point, without spin, first by VASP and then more tightly by our DFT code, which moved this cell's atoms by up to 0.18 Å. The density, the neighbours, the spectrum and HSE06's levels are our DFT code's, of the cells as it left them. The moduli, the formation energy and any dielectric constant are VASP's, of the cells as VASP had left them. A cell counts as relaxed if no force is over 0.15 eV/Å. A learned potential proposes how the ions follow a strain or a field, and directions in which it slides are pinned. That can leave one cell's modulus a fifth too high. The moduli are Voigt's averages, an upper bound. Neighbours are counted within 0.4 Å of the sum of their covalent radii but not across four-membered rings, and their means are over the atoms. The mean bond length averages each kind of bond's median. The formation energy is from the elements' crystals and molecules, whose runs had their own cutoff and k-meshes, with no correction. The electrons' responses are plain r²SCAN's. The spectrum is our DFT code's, of independent electrons on a 2×2×2 mesh, with the empty bands raised by HSE06's shift. Tauc's line is fitted where α is 100,000 to 400,000 per cm. The index is at 1550 nm, from that spectrum alone. The index leaves out the defects' absorption, below the Tauc gap or under 0.25 eV in r²SCAN. From that cut up to the foot of the range of Tauc's fit, or to 0.2 eV above the cut if that is higher, ε₂ is capped by a curve of Tauc's form, (1 − cut/E)², which is scaled to meet the spectrum there, so that ε₂ falls to zero with no step. That shape is a choice. The cut, and the share of ε₂ that the cap keeps, are the whole glass's. A nearly gapless cell's index can be a fifth from the others'. In plain r²SCAN this cell's gap is 0.70 eV at Γ, but 0.48 eV on the spectrum's mesh, so a gap at Γ overstates its band gap.", "check_against_measurements": {"summary": "Against measurements on chalcogenide films and glasses, this method's mean error, and its root-mean-square error in a change, were: density 3% low and 4% (32 cases, and 1 with no value); Young's modulus 14% low and 20% (32 cases); index 7% high and 11% (18 cases); dielectric constant κ 4% high and 24% (8 cases, and 2 with no value); Tauc gap 22% low and 29% (27 cases). Over amorphous materials of all sorts, they were 1% high and 2% for 50 bond lengths, and 1% high and 13% for 53 coordination numbers. Between like materials the Tauc gap did no better than predicting no change. There were too few cases to judge dielectric constant κ. No formation energy or thermal conductivity was compared. The check didn't have the cap on the spectrum, or our DFT code's relaxation, spectra and levels, so the errors with those are untested.", "properties": {"density": {"bar": "met", "least_change_taken_as_resolved": "10%"}, "Young's modulus": {"bar": "missed, with an error in a change of 20%, against a bar of 13% and 44% for predicting no change", "least_change_taken_as_resolved": "22%"}, "refractive index": {"bar": "missed, with an error in a change of 11%, against a bar of 3.5% and 22% for predicting no change", "least_change_taken_as_resolved": "13%"}, "mean bond length": {"bar": "missed, with an error in a change of 2.7% among films, against a bar of 2% and 22% for predicting no change", "least_change_taken_as_resolved": "4%"}, "mean coordination number": {"bar": "missed, with an error in a change of 13% (15% among films), against a bar of 10% and 69% for predicting no change", "least_change_taken_as_resolved": "17%"}}, "failed": {"Tauc gap, between like materials": "an error in a change of 29%, against a bar of 9% and 24% for predicting no change"}}, "atoms_in_the_cell": {"Ge": 6, "Sb": 20, "Se": 11, "Te": 63}, "density_g_per_cm3": 5.665, "youngs_modulus_gpa": null, "mean_coordination": 2.46, "mean_bond_length_angstrom": 2.776, "formation_energy_ev_per_atom": 0.004, "refractive_index": 4.386, "tauc_gap_ev": 0.826, "bulk_modulus_gpa": null, "shear_modulus_gpa": null, "electronic_dielectric_constant": 16.425, "hse06_gap_between_levels_at_gamma_ev": 0.995, "failures": [], "structure_from_the_learned_potential": {"cubic_cell_side_angstrom": 14.977, "positions_angstrom": {"Ge": [[5.374, 6.11, 9.594], [1.599, 3.857, 12.154], [1.712, 8.325, 0.481], [13.692, 5.223, 10.214], [10.835, 3.359, 11.315], [2.019, 1.492, 2.978]], "Sb": [[4.629, 3.287, 0.498], [11.985, 4.647, 6.323], [0.572, 5.85, 2.898], [13.94, 12.206, 9.513], [8.911, 14.809, 12.917], [5.246, 10.389, 4.9], [6.47, 0.189, 5.591], [9.748, 2.142, 4.328], [2.596, 12.281, 11.237], [14.641, 11.91, 14.128], [7.212, 4.288, 6.45], [0.704, 6.232, 7.348], [9.85, 7.622, 0.512], [13.36, 1.718, 13.337], [11.137, 12.582, 6.318], [0.091, 12.639, 5.541], [3.995, 10.637, 14.018], [7.505, 8.755, 8.141], [8.455, 12.871, 2.858], [4.426, 0.973, 10.941]], "Se": [[1.109, 10.8, 9.569], [7.449, 10.731, 0.806], [11.337, 5.414, 10.223], [14.282, 4.532, 12.458], [7.636, 6.072, 8.855], [0.525, 13.526, 12.227], [3.898, 9.069, 1.139], [4.147, 1.186, 1.894], [9.278, 14.448, 4.942], [6.981, 2.434, 4.207], [1.561, 5.985, 0.399]], "Te": [[9.518, 2.929, 7.322], [12.42, 10.35, 12.568], [8.307, 6.396, 4.746], [10.915, 3.088, 13.919], [3.841, 4.833, 7.953], [5.637, 8.867, 12.437], [2.352, 14.399, 4.532], [4.614, 14.205, 13.389], [5.429, 2.522, 8.475], [11.53, 11.591, 1.667], [12.507, 14.045, 14.359], [2.143, 3.809, 4.248], [5.72, 7.791, 6.137], [4.665, 5.174, 2.673], [1.322, 9.115, 5.827], [13.478, 3.241, 2.304], [14.809, 0.803, 1.692], [14.706, 9.307, 1.923], [4.66, 8.696, 9.833], [6.441, 14.456, 9.217], [12.823, 13.461, 4.081], [2.126, 2.622, 14.384], [7.091, 2.078, 12.783], [8.461, 4.922, 0.76], [6.893, 12.797, 12.718], [11.314, 12.996, 11.792], [9.104, 14.867, 9.764], [5.688, 13.387, 3.449], [12.932, 2.231, 4.968], [13.49, 7.71, 13.047], [7.457, 8.915, 2.643], [8.87, 9.041, 11.284], [9.103, 10.482, 4.779], [12.624, 6.886, 0.537], [2.825, 7.339, 4.152], [14.458, 3.71, 8.249], [1.684, 1.959, 10.454], [10.15, 7.959, 7.183], [5.212, 5.002, 11.954], [8.969, 6.744, 12.951], [6.983, 11.571, 6.763], [10.634, 5.118, 3.761], [9.958, 10.54, 14.447], [3.753, 1.149, 6.385], [1.784, 13.091, 0.91], [1.529, 9.499, 13.102], [9.816, 12.101, 9.369], [8.334, 3.065, 10.498], [8.084, 0.246, 0.931], [12.072, 0.128, 7.488], [11.137, 8.987, 9.635], [10.533, 1.274, 1.649], [14.739, 7.534, 9.709], [6.256, 6.609, 0.764], [3.144, 14.019, 9.092], [13.24, 10.72, 7.157], [12.498, 1.446, 10.662], [13.724, 6.86, 5.434], [1.448, 11.259, 3.012], [11.447, 9.435, 3.383], [2.735, 6.161, 11.911], [3.21, 10.997, 6.796], [14.778, 14.542, 7.914]]}}, "structure_relaxed_by_dft": {"cubic_cell_side_angstrom": 15.114, "positions_angstrom": {"Ge": [[5.383, 6.206, 9.615], [1.714, 3.846, 12.086], [1.626, 8.194, 0.538], [13.9, 5.288, 10.477], [10.969, 3.396, 11.448], [2.01, 1.56, 2.968]], "Sb": [[4.663, 3.221, 0.355], [11.882, 4.844, 6.402], [0.597, 5.843, 3.165], [14.151, 12.652, 9.454], [9.247, 14.791, 12.723], [5.135, 10.639, 5.092], [6.55, 0.195, 5.716], [9.836, 1.991, 4.483], [2.423, 12.354, 11.503], [14.528, 12.2, 14.299], [7.217, 4.416, 6.57], [0.798, 6.513, 7.496], [9.833, 7.577, 0.633], [13.48, 1.557, 13.371], [11.486, 12.749, 6.08], [0.239, 12.731, 5.357], [3.842, 10.467, 14.159], [7.548, 8.95, 8.173], [8.493, 13.156, 2.675], [4.932, 0.827, 11.525]], "Se": [[0.913, 10.922, 9.908], [7.413, 11.188, 0.816], [11.554, 5.418, 10.295], [14.553, 4.451, 12.623], [7.617, 6.147, 8.794], [0.411, 13.747, 12.397], [3.883, 8.76, 1.035], [4.054, 1.136, 1.777], [9.38, 14.528, 5.037], [7.146, 2.37, 4.302], [1.298, 5.851, 0.607]], "Te": [[9.587, 3.167, 7.488], [12.438, 10.266, 12.692], [8.266, 6.504, 4.801], [11.182, 3.156, 14.032], [3.878, 4.879, 7.965], [5.72, 9.218, 12.405], [2.447, 14.523, 4.439], [5.175, 14.045, 13.708], [5.337, 2.529, 8.606], [11.643, 11.603, 1.603], [12.405, 14.161, 14.424], [2.24, 3.785, 4.331], [5.694, 8.016, 6.257], [4.767, 5.133, 2.443], [1.265, 9.145, 5.964], [13.608, 3.546, 2.467], [14.867, 1.096, 1.69], [14.92, 9.493, 1.969], [4.657, 8.79, 9.877], [6.258, 14.459, 9.492], [13.119, 13.64, 3.912], [2.384, 2.22, 13.984], [7.367, 1.979, 12.92], [8.649, 4.853, 0.909], [7.347, 12.686, 12.723], [11.404, 12.915, 11.593], [9.05, 14.956, 9.699], [5.801, 13.579, 3.546], [13.141, 2.546, 5.056], [13.384, 7.632, 13.398], [7.339, 9.478, 2.737], [9.043, 8.798, 11.385], [9.054, 10.558, 4.669], [12.666, 7.066, 0.851], [2.854, 7.501, 4.299], [14.735, 3.716, 8.531], [1.492, 2.264, 9.994], [10.168, 8.051, 7.159], [5.456, 5.094, 11.956], [9.297, 6.638, 13.149], [6.954, 11.705, 6.955], [10.58, 5.218, 3.889], [10.187, 10.554, 14.529], [3.842, 1.069, 6.516], [1.469, 13.496, 0.857], [1.38, 9.323, 13.299], [9.797, 12.173, 9.322], [8.479, 3.155, 10.598], [8.209, 0.361, 0.906], [12.274, 15.095, 7.523], [11.17, 9.178, 9.567], [10.623, 1.324, 1.776], [14.949, 7.58, 9.955], [6.363, 6.393, 0.521], [3.089, 14.224, 9.572], [13.476, 10.924, 7.32], [12.434, 1.355, 10.761], [13.811, 7.079, 5.731], [1.63, 11.45, 2.76], [11.519, 9.643, 3.586], [2.94, 6.12, 12.269], [3.044, 11.146, 7.011], [15.018, 14.791, 7.557]]}}, "structure_as_vasp_had_left_it": {"cubic_cell_side_angstrom": 15.118, "positions_angstrom": {"Ge": [[5.395, 6.212, 9.623], [1.701, 3.866, 12.08], [1.634, 8.209, 0.53], [13.884, 5.292, 10.465], [10.951, 3.42, 11.477], [2.01, 1.551, 2.961]], "Sb": [[4.656, 3.248, 0.356], [11.9, 4.811, 6.408], [0.599, 5.839, 3.138], [14.128, 12.506, 9.489], [9.22, 14.805, 12.764], [5.161, 10.634, 5.059], [6.533, 0.192, 5.732], [9.844, 2.015, 4.489], [2.433, 12.347, 11.48], [14.514, 12.16, 14.289], [7.22, 4.396, 6.584], [0.818, 6.496, 7.488], [9.861, 7.62, 0.63], [13.486, 1.579, 13.367], [11.461, 12.756, 6.121], [0.229, 12.692, 5.379], [3.853, 10.498, 14.158], [7.564, 8.941, 8.179], [8.51, 13.168, 2.724], [4.91, 0.839, 11.513]], "Se": [[0.985, 10.879, 9.842], [7.459, 11.164, 0.814], [11.536, 5.432, 10.3], [14.541, 4.467, 12.62], [7.635, 6.147, 8.811], [0.373, 13.693, 12.351], [3.888, 8.788, 1.034], [4.061, 1.144, 1.766], [9.382, 14.537, 5.063], [7.128, 2.378, 4.325], [1.323, 5.862, 0.574]], "Te": [[9.605, 3.15, 7.504], [12.441, 10.314, 12.68], [8.272, 6.498, 4.818], [11.184, 3.173, 14.062], [3.889, 4.879, 7.976], [5.732, 9.242, 12.399], [2.437, 14.532, 4.459], [5.139, 14.063, 13.71], [5.35, 2.523, 8.616], [11.655, 11.629, 1.626], [12.409, 14.172, 14.42], [2.24, 3.781, 4.32], [5.706, 8.007, 6.253], [4.775, 5.141, 2.477], [1.279, 9.13, 5.944], [13.611, 3.537, 2.467], [14.874, 1.067, 1.678], [14.923, 9.498, 1.964], [4.681, 8.806, 9.859], [6.266, 14.467, 9.488], [13.112, 13.629, 3.941], [2.38, 2.235, 13.975], [7.317, 1.993, 12.94], [8.658, 4.886, 0.911], [7.32, 12.695, 12.738], [11.386, 12.974, 11.647], [9.047, 14.977, 9.728], [5.79, 13.578, 3.547], [13.116, 2.478, 5.045], [13.408, 7.673, 13.366], [7.396, 9.451, 2.735], [9.047, 8.841, 11.383], [9.088, 10.562, 4.694], [12.7, 7.085, 0.818], [2.875, 7.484, 4.276], [14.729, 3.713, 8.523], [1.483, 2.266, 10.001], [10.184, 8.025, 7.158], [5.444, 5.117, 11.978], [9.296, 6.677, 13.152], [6.969, 11.703, 6.945], [10.588, 5.201, 3.89], [10.155, 10.599, 14.56], [3.823, 1.065, 6.515], [1.464, 13.517, 0.842], [1.38, 9.355, 13.297], [9.806, 12.194, 9.329], [8.454, 3.183, 10.637], [8.206, 0.364, 0.94], [12.302, 0.007, 7.514], [11.18, 9.208, 9.554], [10.639, 1.311, 1.784], [14.936, 7.583, 9.933], [6.361, 6.43, 0.554], [3.076, 14.226, 9.538], [13.47, 10.864, 7.266], [12.406, 1.375, 10.765], [13.842, 7.037, 5.699], [1.624, 11.477, 2.757], [11.553, 9.638, 3.587], [2.918, 6.15, 12.242], [3.073, 11.138, 6.982], [15.032, 14.688, 7.697]]}}, "notes_on_the_results": {"why_null": "Values of youngs_modulus_gpa, bulk_modulus_gpa and shear_modulus_gpa that aren't known to be sound are left out."}, "run_times": ["melt and quench on a learned NEP in LAMMPS, and an anneal on PET-MAD-S 1.6, 6 runs (100 atoms): 886 to 927 s each on 4 vCPUs (AMD EPYC).", "r²SCAN+rVV10 relaxation in our DFT code, 5 runs (100 atoms): 164 to 294 s each on 8 vCPUs (AMD EPYC).", "r²SCAN optical spectrum and HSE06 levels in our DFT code, 5 runs (100 atoms): 133 to 180 s each on 16 vCPUs (AMD EPYC)."]}